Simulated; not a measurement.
{"formula": "Ta2Nb5Fe", "space_group": "Pbam", "property": "relaxed structure and formation energy", "method": {"name": "r²SCAN", "program": "dft", "known_error": "On magnetic metals in our tests, it missed measured formation enthalpies by 0.08 eV per atom and volumes by 2% on average. Its competing phases and elements may have used any of our builds. Put on one zero, their energies agreed within 0.13 meV per atom in nine of ten, but about one magnetic run in fifty ended in another state."}, "notes": ["A learned potential took the relaxation's first steps, and DFT finished it. No distortion of lower symmetry was looked for, except any that an order of spins or orbitals brings, so the crystal may be unstable against one.", "The values with spin–orbit coupling rest on a further run, with no atom moved and the spins started along c. All the others leave it out.", "The hull is built from a list of measured and predicted phases of these elements, in the same method. Most of those were relaxed by a learned potential and then loosely by DFT, which in a few left the potential's cell as it was.", "In our tests the cohesive energies of 22 transition metals missed by 0.4 eV per atom on average, and a compound carries its elements' errors in proportion.", "The states at the Fermi level are averaged over about 0.1 eV.", "A label such as Nb1 counts that element's sites, in the structure's order.", "The formation energy is relative to bcc Ta, bcc Nb and ferromagnetic bcc Fe.", "Our list of phases has no other structure of this formula, so none was compared.", "r²SCAN puts the magnetic metals Cr, Fe and Co too low in energy beside many of their compounds, so one that has been made can seem unstable, most of all where that element is among its competing phases. In our tests, the formation energies of CoSb, Co₂P, Zr₂Co, HfCo₂, FeGe, FeSi and Cr₃Si lay about 0.1 to 0.2 eV per atom above measured ones, but those of Pt's alloys with Cr or Fe (CrPt₃, FePt, FePt₃ and Fe₃Pt) lay about as far below.", "r²SCAN can give a metal moments that are too large, or that the real one lacks, and can choose the wrong order."], "structure": {"cell": {"a": 6.475, "b": 12.984, "c": 3.268}, "sites": [["Ta", "4g", 0.233, 0.38, 0], ["Nb", "2b", 0, 0, 0.5], ["Nb", "4g", 0.2457, 0.1232, 0], ["Nb", "4h", 0.0139, 0.749, 0.5], ["Fe", "2d", 0, 0.5, 0.5]], "relaxed_in": "r²SCAN", "before_relaxation": {"source": "a calculated one from the Alexandria database", "space_group": "Pbam", "cell": {"a": 6.498, "b": 13.041, "c": 3.269}, "sites": [["Ta", "4g", 0.2336, 0.381, 0], ["Nb", "2b", 0, 0, 0.5], ["Nb", "4g", 0.2496, 0.1226, 0], ["Nb", "4h", 0.0106, 0.7498, 0.5], ["Fe", "2d", 0, 0.5, 0.5]]}}, "values": {"formation_energy_eV_per_atom": 0.028, "energy_above_hull_meV_per_atom": 54, "cohesive_energy_eV_per_atom": 6.56, "band_gap_eV": 0.0, "states_at_fermi_level_per_eV_per_atom": 0.96, "unenhanced_sommerfeld_coefficient_mJ_per_K2_per_mol_of_atoms": 2.26, "density_g_per_cm3": 10.67, "volume_Å3_per_atom": 17.17, "magnetic_order": "antiferromagnetic", "kind_of_order_is_decided_in_this_method": true, "net_moment_μB_per_formula_unit": 0.0, "formation_energy_with_spin_orbit_eV_per_atom": 0.025, "band_gap_with_spin_orbit_eV": 0.0, "states_at_fermi_level_with_spin_orbit_per_eV_per_atom": 0.97, "dimensions_of_bonding": 3, "is_polar": false, "nearest_neighbours_Å": {"Ta–Fe": 2.72, "Nb–Nb": 2.79}, "neighbours": {"Ta": "2 Fe at 2.72 Å, 10 Nb at 2.83 to 3.34 Å and 2 Ta at 3.27 Å", "Nb1": "8 Nb (4 at 2.79, 2 at 3.26 and 2 at 3.27 Å), 4 Ta at 2.84 Å and 2 Fe at 3.24 Å", "Nb2": "8 Nb (4 at 2.79, 2 at 2.87 and 2 at 3.27 Å), 2 Fe at 2.82 Å and 4 Ta (2 at 3.16, 1 at 3.32 and 1 at 3.34 Å)", "Nb3": "9 Nb (4 at 2.79 to 2.87 and 5 at 3.24 to 3.27 Å), 4 Ta (2 at 2.83 and 2 at 2.87 Å) and 1 Fe at 3.23 Å", "Fe": "4 Ta at 2.72 Å and 8 Nb (4 at 2.82, 2 at 3.23 and 2 at 3.24 Å)"}, "shortest_distances_of_other_pairs_Å": {"Fe–Fe": 3.27}, "lowest_mixture_of_other_formulas": [{"formula": "Ta3Nb13", "space_group": "Amm2", "share_of_atoms": 0.469, "formation_energy_eV_per_atom": -0.003, "structure_is_from": "Alexandria"}, {"formula": "Ta7Fe6", "space_group": "R-3m", "share_of_atoms": 0.271, "formation_energy_eV_per_atom": -0.089, "structure_is_from": "the Materials Project"}, {"formula": "TaNb15", "space_group": "Cmmm", "share_of_atoms": 0.26, "formation_energy_eV_per_atom": -0.001, "structure_is_by_analogy": true}], "energy_above_that_mixture_meV_per_atom": 54}, "run_times": {"relaxation_and_ground_state": ["The learned potential PET-OMat, first guess at the structure, which DFT may not use (16 atoms): 8 s on 4 vCPUs (AMD EPYC).", "r²SCAN single point, 2 runs (16 atoms): 29 s (180 k-points, light settings) and 38 s (36 k-points, spin-polarised) on 4 vCPUs (Intel Xeon).", "r²SCAN single point, 22 runs (spin-polarised): from 11 s (16 atoms, 200 k-points, light settings) to 3.5 min (64 atoms, 54 k-points, light settings) on 16 vCPUs, summing to 23 min.", "r²SCAN relaxation, 2 runs (16 atoms, spin-polarised): 43 s (128 k-points, 7 steps) and 2.4 min (324 k-points, 5 steps) on 16 vCPUs (Intel Xeon).", "r²SCAN single point with band energies (16 atoms, 324 k-points, bands at 240 k-points, spin-polarised): 95 s on 16 vCPUs (Intel Xeon).", "r²SCAN single point with density of states (16 atoms, 135 k-points, 1,080-point k-mesh for the density of states, spin-polarised): 92 s on 16 vCPUs (Intel Xeon).", "r²SCAN+SOC single point with density of states (16 atoms, 135 k-points, 1,080-point k-mesh for the density of states): 3.7 min on 16 vCPUs (Intel Xeon).", "Together these used 8.9 vCPU-hours."]}}